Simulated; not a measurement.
{"formula": "LaRhSe3", "space_group": "Pnma", "property": "effective masses", "method": {"name": "r²SCAN without spin–orbit coupling or phonons, as the bare bands' conductivity masses, averaged over each edge's carriers at 300 K", "program": "The DFT code and BoltzTraP2 26.3.1", "known_error": "We have no test on the edges of a gap that may lie between d levels, whose masses depend strongly on the functional."}, "notes": ["A carrier's mass is the harmonic mean over directions.", "The distance to the next band is the least at one k-point, among the states within 0.1 eV of the edge.", "Coordinates of k are in the reciprocal axes of the conventional cell."], "caution": "Some of these results are doubtful; see the notes after them.", "values": {"electron_mass_mₑ": 0.72, "electron_masses_by_direction_mₑ": {"along b": 0.5, "along c": 0.65, "along a": 1.5}, "electron_density_of_states_mass_mₑ": 2.2, "effective_density_of_conduction_states_at_300_K_per_cm3": 8.4e+19, "conduction_bottom_at": "near k = (0.02, 0.31, 0.39)", "distance_to_the_next_conduction_band_eV": 0.0, "hole_mass_mₑ": 0.7, "hole_masses_by_direction_mₑ": {"along b": 0.4, "along a": 0.96, "along c": 1.3}, "hole_density_of_states_mass_mₑ": 0.79, "effective_density_of_valence_states_at_300_K_per_cm3": 1.8e+19, "valence_top_at": "Γ", "distance_to_the_next_valence_band_eV": 0.16}, "structure": {"cell": {"a": 8.174, "b": 3.999, "c": 13.646}, "sites": [["La", "4c", 0.1051, 0.25, 0.1707], ["Rh", "4c", 0.329, 0.25, 0.951], ["Se", "4c", -0.0003, 0.25, 0.3994], ["Se", "4c", 0.1804, 0.25, 0.7884], ["Se", "4c", 0.3444, 0.25, 0.501]], "relaxed_in": "r²SCAN", "starting_structure": "a calculated one from the Open Quantum Materials Database"}, "ground_state": {"method": "r²SCAN", "program": "dft", "energy_above_hull_meV_per_atom": 4, "magnetic_order": "none"}, "notes_on_the_results": {"notes": ["HSE06 puts the conduction bottom at Γ, so the electrons' masses may differ from these.", "The remaining notes are on the crystal's structure and ground state.", "In r²SCAN, a gap as narrow as this crystal's is often half the real one, or less."]}, "run_times": {"this_property": ["r²SCAN single point with band energies, 6 runs (20 atoms, 60 k-points): from 18 s (bands at 36 k-points) to 57 s (bands at 320 k-points) on 16 vCPUs (AMD EPYC), summing to 4.6 min.", "r²SCAN single point with band energies (20 atoms, 60 k-points, bands at 1 k-point): 23 s on 4 vCPUs (AMD EPYC).", "BoltzTraP2, band interpolation and Boltzmann transport (20 atoms, 6 bands, 746 irreducible k-points): 26 s on 4 vCPUs (Intel Xeon).", "Together these used 77 vCPU-minutes."]}}